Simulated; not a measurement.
{"formula": "BiIn2Te4", "space_group": "P4/nnc", "property": "phonon spectrum", "method": {"name": "harmonic phonons by finite displacements in r²SCAN+rVV10", "program": "The DFT code for the forces and phonopy 4.13 for the interpolation, with our own scripts for the force constants and sums", "known_error": "In our tests of r²SCAN on insulators without moments, the highest optical frequency at Γ, without any longitudinal shift, was typically 1.3% from the measured one (91 crystals) and the entropy at 298 K 1.2% (62), with nine in ten within about 6 and 4%, but one soft polar mode was 30% too low."}, "notes": ["The force constants are from frozen waves at 6 distinct wavevectors, on a superlattice that is at least 16 Å across.", "The LO–TO splitting is from Born charges and ε∞ found by perturbation theory with r²SCAN.", "The sums over the modes are given whether or not the crystal survives to each temperature, and leave out anharmonicity and thermal expansion.", "An instability between the calculated wavevectors could be missed, as could a weak one to a uniform strain.", "The Debye temperature is that of a Debye spectrum with the same mean frequency, and can lie far from the usual one, which rests on the sound waves.", "The dispersion's lines are in the reciprocal axes of the conventional cell, and run from Γ up to the wave that doubles the primitive cell. A point with * is interpolated, which is least sure for the lowest branches, and can make a real mode imaginary. At ζ = 0 the longitudinal modes have their shift for that direction.", "The vibrations are calculated without spin–orbit coupling, which can shift them with such heavy atoms.", "The remaining notes are on the crystal's structure and ground state.", "Without spin–orbit coupling, the gap in r²SCAN+rVV10 of a compound of Pb, Bi or Po can be far wider than the real one, as it is in PbTe and Bi₂Te₃.", "With spin–orbit coupling a gap in r²SCAN+rVV10 is usually too narrow, so it needn't be nearer the real one than the gap without."], "caution": "The crystal's structure or ground state is in some doubt; see the notes after the results.", "values": {"has_imaginary_modes": false, "highest_frequency_cm-1": 197, "optical_frequencies_at_gamma_cm-1": [22, 22, 31, 31, 34, 34, 34, 39, 39, 42, 42, 42, 44, 44, 45, 45, 47, 47, 47, 56, 56, 58, 58, 58, 59, 60, 60, 70, 70, 83, 85, 85, 87, 88, 88, 88, 90, 90, 93, 93, 93, 95, 95, 95, 99, 100, 100, 101, 102, 107, 114, 122, 123, 123, 125, 132, 136, 139, 139, 141, 141, 145, 145, 146, 146, 150, 153, 162, 162, 168, 168, 168, 168, 175, 175, 176, 179, 185, 185, 195, 197], "frequencies_at_zone_boundary_cm-1": {"Z": [15, 15, 15, 15, 29, 29, 33, 33, 33, 33, 38, 38, 38, 38, 45, 45, 45, 45, 48, 48, 49, 49, 52, 52, 52, 52, 60, 60, 60, 60, 75, 75, 84, 84, 86, 86, 86, 86, 89, 89, 92, 92, 94, 94, 94, 94, 95, 95, 99, 99, 102, 102, 115, 115, 117, 117, 129, 129, 132, 132, 140, 140, 140, 140, 145, 145, 145, 145, 161, 161, 164, 164, 164, 164, 173, 173, 173, 173, 175, 175, 191, 191, 193, 193], "X": [21, 21, 26, 26, 31, 31, 34, 34, 38, 38, 38, 38, 40, 40, 41, 41, 44, 44, 47, 47, 48, 48, 49, 49, 52, 52, 57, 57, 63, 63, 64, 64, 82, 82, 85, 85, 92, 92, 93, 93, 94, 94, 96, 96, 99, 99, 100, 100, 102, 102, 102, 102, 110, 110, 122, 122, 124, 124, 133, 133, 140, 140, 141, 141, 145, 145, 145, 145, 152, 152, 166, 166, 170, 170, 174, 174, 175, 175, 178, 178, 180, 180, 193, 193], "R": [22, 22, 25, 25, 33, 33, 35, 35, 37, 37, 39, 39, 40, 40, 42, 42, 45, 45, 47, 47, 47, 47, 49, 49, 51, 51, 54, 54, 58, 58, 77, 77, 79, 79, 84, 84, 93, 93, 94, 94, 94, 94, 96, 96, 98, 98, 98, 98, 100, 100, 102, 102, 116, 116, 116, 116, 129, 129, 129, 129, 140, 140, 141, 141, 145, 145, 146, 146, 160, 160, 161, 161, 166, 166, 172, 172, 175, 175, 175, 175, 188, 188, 191, 191], "M": [30, 30, 31, 31, 31, 31, 32, 32, 37, 37, 40, 40, 41, 41, 43, 43, 44, 44, 45, 45, 48, 48, 49, 49, 53, 53, 54, 54, 60, 60, 63, 63, 79, 79, 90, 90, 96, 96, 96, 96, 96, 96, 98, 98, 99, 99, 99, 99, 103, 103, 105, 105, 109, 109, 122, 122, 125, 125, 133, 133, 140, 140, 141, 141, 144, 144, 146, 146, 151, 151, 166, 166, 172, 172, 172, 172, 174, 174, 178, 178, 179, 179, 191, 191], "A": [30, 30, 32, 32, 32, 32, 36, 36, 40, 40, 40, 40, 41, 41, 42, 42, 44, 44, 45, 45, 45, 45, 46, 46, 50, 50, 52, 52, 55, 55, 75, 75, 76, 76, 93, 93, 95, 95, 95, 95, 96, 96, 96, 96, 99, 99, 100, 100, 101, 101, 103, 103, 115, 115, 116, 116, 130, 130, 130, 130, 140, 140, 141, 141, 144, 144, 146, 146, 161, 161, 161, 161, 166, 166, 171, 171, 175, 175, 178, 178, 187, 187, 188, 188]}, "dispersion_cm-1": {"(ζ, 0, 0)": {"ζ = 0": [0, 0, 0, 22, 22, 31, 31, 34, 34, 34, 39, 39, 42, 42, 43, 44, 45, 45, 45, 47, 47, 47, 56, 56, 58, 58, 58, 59, 60, 60, 69, 70, 83, 85, 87, 88, 88, 88, 90, 90, 93, 93, 93, 95, 95, 95, 99, 100, 100, 101, 102, 107, 110, 114, 122, 123, 123, 125, 132, 136, 139, 139, 141, 141, 145, 145, 146, 146, 150, 153, 162, 168, 168, 168, 168, 175, 175, 176, 177, 179, 185, 185, 195, 197], "ζ = 1/4*": [13, 13, 21, 24, 29, 31, 33, 33, 36, 37, 38, 40, 40, 41, 41, 42, 44, 45, 45, 47, 48, 48, 52, 53, 55, 57, 58, 58, 61, 61, 67, 68, 81, 84, 85, 86, 91, 91, 91, 93, 93, 94, 95, 95, 97, 98, 98, 101, 101, 101, 102, 106, 108, 113, 121, 123, 123, 125, 133, 135, 139, 139, 141, 141, 145, 145, 146, 146, 150, 153, 164, 167, 169, 169, 170, 175, 175, 175, 177, 179, 182, 183, 194, 195], "ζ = 1/2": [21, 21, 26, 26, 31, 31, 34, 34, 38, 38, 38, 38, 40, 40, 41, 41, 44, 44, 47, 47, 48, 48, 49, 49, 52, 52, 57, 57, 63, 63, 64, 64, 82, 82, 85, 85, 92, 92, 93, 93, 94, 94, 96, 96, 99, 99, 100, 100, 102, 102, 102, 102, 110, 110, 122, 122, 124, 124, 133, 133, 140, 140, 141, 141, 145, 145, 145, 145, 152, 152, 166, 166, 170, 170, 174, 174, 175, 175, 178, 178, 180, 180, 193, 193]}, "(ζ, ζ, 0)": {"ζ = 0": [0, 0, 0, 22, 22, 31, 31, 34, 34, 34, 39, 39, 42, 42, 43, 44, 45, 45, 45, 47, 47, 47, 56, 56, 58, 58, 58, 59, 60, 60, 69, 70, 83, 85, 87, 88, 88, 88, 90, 90, 93, 93, 93, 95, 95, 95, 99, 100, 100, 101, 102, 107, 110, 114, 122, 123, 123, 125, 132, 136, 139, 139, 141, 141, 145, 145, 146, 146, 150, 153, 162, 168, 168, 168, 168, 175, 175, 176, 177, 179, 185, 185, 195, 197], "ζ = 1/4*": [18, 19, 28, 29, 31, 31, 33, 35, 36, 36, 37, 40, 40, 41, 43, 43, 43, 44, 45, 47, 48, 48, 49, 51, 54, 56, 56, 57, 59, 62, 65, 66, 80, 83, 86, 87, 92, 93, 93, 94, 95, 96, 96, 97, 98, 98, 98, 99, 102, 102, 102, 108, 108, 112, 122, 122, 124, 125, 133, 134, 139, 140, 140, 141, 145, 145, 145, 146, 151, 152, 165, 168, 169, 170, 170, 173, 175, 176, 177, 179, 180, 182, 193, 194], "ζ = 1/2": [30, 30, 31, 31, 31, 31, 32, 32, 37, 37, 40, 40, 41, 41, 43, 43, 44, 44, 45, 45, 48, 48, 49, 49, 53, 53, 54, 54, 60, 60, 63, 63, 79, 79, 90, 90, 96, 96, 96, 96, 96, 96, 98, 98, 99, 99, 99, 99, 103, 103, 105, 105, 109, 109, 122, 122, 125, 125, 133, 133, 140, 140, 141, 141, 144, 144, 146, 146, 151, 151, 166, 166, 172, 172, 172, 172, 174, 174, 178, 178, 179, 179, 191, 191]}, "(0, 0, ζ)": {"ζ = 0": [0, 0, 0, 22, 22, 31, 31, 34, 34, 34, 39, 39, 42, 42, 43, 44, 44, 45, 45, 47, 47, 47, 56, 56, 58, 58, 58, 59, 60, 60, 69, 70, 83, 85, 85, 87, 88, 88, 88, 90, 90, 93, 93, 93, 95, 95, 95, 99, 100, 100, 101, 102, 107, 114, 122, 123, 123, 125, 132, 136, 139, 139, 141, 141, 145, 145, 146, 146, 153, 162, 162, 168, 168, 168, 168, 171, 175, 175, 177, 179, 185, 185, 195, 197], "ζ = 1/4*": [8, 8, 17, 20, 20, 31, 31, 34, 34, 34, 39, 39, 40, 40, 43, 43, 43, 47, 47, 47, 49, 49, 52, 55, 55, 58, 59, 59, 60, 60, 67, 79, 81, 85, 85, 86, 88, 88, 88, 90, 91, 93, 94, 94, 95, 95, 95, 97, 99, 100, 101, 102, 110, 115, 119, 120, 126, 128, 132, 135, 139, 139, 140, 140, 145, 145, 146, 146, 155, 163, 163, 166, 166, 169, 171, 171, 172, 175, 175, 180, 185, 190, 194, 196], "ζ = 1/2": [15, 15, 15, 15, 29, 29, 33, 33, 33, 33, 38, 38, 38, 38, 45, 45, 45, 45, 48, 48, 49, 49, 52, 52, 52, 52, 60, 60, 60, 60, 75, 75, 84, 84, 86, 86, 86, 86, 89, 89, 92, 92, 94, 94, 94, 94, 95, 95, 99, 99, 102, 102, 115, 115, 117, 117, 129, 129, 132, 132, 140, 140, 140, 140, 145, 145, 145, 145, 161, 161, 164, 164, 164, 164, 173, 173, 173, 173, 175, 175, 191, 191, 193, 193]}}, "density_of_states": {"bin_width_cm-1": 10, "percent_of_modes": [0, 1, 4, 10, 13, 8, 1, 2, 4, 15, 5, 3, 4, 4, 8, 2, 4, 8, 2, 2]}, "mean_frequency_cm-1": 97, "mean_frequency_by_element_cm-1": {"Bi": 68, "In": 114, "Te": 96}, "debye_temperature_of_the_mean_frequency_K": 187, "widest_gap_cm-1": 0, "zero_point_energy_meV_per_atom": 18.1, "vibrational_free_energy_meV_per_atom": {"50 K": 16, "100 K": 7, "200 K": -26, "298 K": -70, "600 K": -251, "1000 K": -550}, "vibrational_entropy_J_per_K_mol_atoms": {"50 K": 10.7, "100 K": 23.0, "200 K": 38.6, "298 K": 48.2, "600 K": 65.4, "1000 K": 78.1}, "isochoric_heat_capacity_J_per_K_mol_atoms": {"50 K": 14.0, "100 K": 20.7, "200 K": 23.7, "298 K": 24.4, "600 K": 24.8, "1000 K": 24.9}, "isochoric_specific_heat_at_298_K_J_per_g_K": 0.18, "mean_on_site_force_constant_N_per_m": {"Bi": 71, "In": 111, "Te": 86}, "rms_displacement_along_one_axis_at_298_K_Å": {"Bi": 0.137, "In": 0.136, "Te": 0.132}, "rms_displacement_along_one_axis_at_0_K_Å": {"Bi": 0.04, "In": 0.044, "Te": 0.043}, "rms_displacement_by_axis_at_298_K_Å": {"Bi": {"c": 0.137, "perpendicular to c": 0.136}, "In": {"c": 0.107, "perpendicular to c": 0.148}, "Te": {"c": 0.134, "perpendicular to c": 0.13}}}, "structure": {"origin_choice": 2, "cell": {"a": 8.384, "c": 14.371}, "sites": [["Bi", "4e", 0.25, 0.25, 0.1386], ["In", "4c", 0.25, 0.75, 0.75], ["In", "4d", 0.25, 0.75, 0], ["Te", "16k", 0.0588, 0.5751, 0.1258]], "relaxed_in": "r²SCAN+rVV10", "starting_structure": "a guess, made by putting other elements into another crystal's structure, and relaxing or resizing it with learned potentials"}, "ground_state": {"method": "r²SCAN+rVV10", "program": "dft", "energy_above_hull_meV_per_atom": 0, "magnetic_order": "none"}, "notes_on_the_results": {"notes": ["The optical frequencies at Γ are without the shift of the longitudinal modes, which takes none above the highest.", "The zone's boundary is listed only where a wave doubles the cell. The softest mode there has 51% of its kinetic energy on Te, 26% on Bi and 23% on In, and moves the atoms mostly perpendicular to c.", "The spectrum has no gap wider than 6 cm⁻¹.", "The remaining notes are on the crystal's structure and ground state.", "The ground state's band edges weren't searched for again with spin–orbit coupling, so its gap with that may be too wide."]}, "run_times": {"this_property": ["r²SCAN+rVV10 single point, 53 runs: from 23 s (28 atoms, 32 k-points) to 2.6 min (56 atoms, 16 k-points) on 16 vCPUs (AMD EPYC), summing to 99 min.", "r²SCAN DFPT permittivity and Born charges with their ground state (28 atoms, 36 k-points, further k-points of its own for the field's response): 2.4 min on 16 vCPUs (AMD EPYC).", "phonopy, phonon spectrum and thermal properties from given force constants (28 atoms): 3 s on 4 vCPUs (AMD EPYC).", "phonopy, phonon density of states from given force constants (28 atoms): 2 s on 4 vCPUs (AMD EPYC).", "phonopy, phonon dispersion from given force constants (28 atoms): 2 s on 4 vCPUs (AMD EPYC).", "Together these used 27 vCPU-hours."]}}